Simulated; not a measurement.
{"formula": "V2MoO8", "space_group": "C2/m", "property": "lattice thermal conductivity", "of": {"temperature_K": 300}, "method": {"name": "harmonic phonons by finite displacements in r²SCAN", "program": "Our DFT code for the forces and phonopy 4.13 for the interpolation, with our own scripts for the force constants and sums", "known_error": "In our tests of r²SCAN, 11 of 136 crystals with a measured structure had an imaginary mode, and in 7 crystals whose lowest mode was at 20i to 73i cm⁻¹, VASP's lay within 9 cm⁻¹ of it."}, "notes": ["The remaining notes are on the crystal's structure and ground state.", "A real form can lie above another if it is made at high pressure or temperature. DFT can also misrank two forms, as r²SCAN puts rutile above anatase, and hcp Co above bcc."], "caution": "Some of these results are doubtful; see the notes after them.", "structure": {"cell": {"a": 19.188, "b": 3.71, "c": 3.857, "beta": 90.21}, "sites": [["V", "4i", 0.1896, 0, 0.0909], ["Mo", "2a", 0, 0, 0], ["O", "2b", 0, 0.5, 0], ["O", "2c", 0, 0, 0.5], ["O", "4i", 0.0987, 0, 0.0044], ["O", "4i", 0.189, 0, 0.5025], ["O", "4i", 0.2913, 0, 0.9935]], "relaxed_in": "r²SCAN", "starting_structure": "a calculated one from the Materials Project"}, "values": {"conductivity_W_per_m_K": null}, "ground_state": {"method": "r²SCAN", "program": "our DFT code", "energy_above_hull_meV_per_atom": 72, "magnetic_order": "none"}, "notes_on_the_results": {"notes": ["No conductivity was calculated, since the Boltzmann equation needs every phonon to be real.", "With so small a gap the electrons are smeared by 0.15 eV, as a metal's are, which can put some of them across it.", "There are imaginary modes at 6 of the 6 wavevectors that were calculated. The lowest calculated mode is 470i cm⁻¹ at Γ. It has 64% of its kinetic energy on O and 36% on Mo, and moves the atoms mostly along c. O moves furthest. So the crystal would distort at 0 K.", "The remaining notes are on the crystal's structure and ground state.", "Another structure of this formula, one from the Materials Project in space group Cm, lies 48 meV per atom below the crystal.", "In r²SCAN, a gap as narrow as this crystal's is often half the real one, or less."]}, "run_times": {"this_property": ["Our DFT code, r²SCAN single point, 103 runs: from 8 s (11 atoms, 480 k-points) to 52 s (22 atoms, 240 k-points) on 16 vCPUs (AMD EPYC), summing to 48 min.", "phonopy, phonon spectrum and thermal properties from given force constants (11 atoms): 2 s on 4 vCPUs (AMD EPYC).", "phonopy, phonon density of states from given force constants (11 atoms): 2 s on 4 vCPUs (AMD EPYC).", "Together these used 13 vCPU-hours."]}}